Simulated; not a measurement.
{"formula": "KNaBe2F6", "space_group": "C2/c", "property": "electric field gradients and quadrupole couplings", "method": {"name": "r²SCAN", "program": "dft", "known_error": "In our tests on 74 crystals, 83 quadrupole couplings of various elements lay typically 10% from the measured ones, and within 25% four times in five, though small ones can be far off."}, "notes": ["The gradients are for atoms at rest. Vzz is the tensor's principal value of largest size. A coupling is the size of eQVzz/h, for the isotope's tabulated quadrupole moment Q (Stone, IAEA, INDC(NDS)-0833, 2021). A site's number counts its element's sites in the structure's order.", "The remaining notes are on the crystal's structure and ground state.", "The gap of a halide in r²SCAN is typically 25 to 35% too narrow, by our tests."], "structure": {"cell": {"a": 9.879, "b": 9.852, "c": 5.098, "beta": 99.9}, "sites": [["K", "4e", 0, 0.1894, 0.25], ["Na", "4e", 0, 0.6024, 0.25], ["Be", "8f", 0.2177, 0.0842, 0.786], ["F", "8f", 0.1271, 0.419, 0.1632], ["F", "8f", 0.1494, 0.2206, 0.734], ["F", "8f", 0.1622, 0.0107, 0.0288]], "relaxed_in": "r²SCAN", "starting_structure": "a calculated one from the Alexandria database"}, "values": {"sites": {"K": {"Vzz_1e21_V_per_m2": 1.27, "asymmetry": 0.24, "isotope": "39K", "quadrupole_coupling_size_MHz": 1.86, "highest_NQR_line_MHz": 0.937}, "Na": {"Vzz_1e21_V_per_m2": 1.11, "asymmetry": 0.12, "Vzz_axis": "at 62° to its shortest bond (to F)", "isotope": "23Na", "quadrupole_coupling_size_MHz": 2.79, "highest_NQR_line_MHz": 1.4}, "Be": {"Vzz_1e21_V_per_m2": -0.43, "asymmetry": 0.57, "isotope": "9Be", "quadrupole_coupling_size_MHz": 0.544, "highest_NQR_line_MHz": 0.287}, "F1": {"Vzz_1e21_V_per_m2": 5.68, "asymmetry": 0.09}, "F2": {"Vzz_1e21_V_per_m2": 6.19, "asymmetry": 0.08}, "F3": {"Vzz_1e21_V_per_m2": 8.85, "asymmetry": 0.17}}}, "ground_state": {"method": "r²SCAN", "program": "dft", "energy_above_hull_meV_per_atom": 0, "magnetic_order": "none"}, "run_times": {"this_property": ["r²SCAN single point with electric field gradients (20 atoms, 196 k-points): 7 s on 16 vCPUs (AMD EPYC)."]}}